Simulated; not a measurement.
{"formula": "GaAs", "space_group": "P6_3mc", "property": "second-order optical susceptibility", "method": {"name": "r²SCAN perturbation theory to third order, for the electrons at low frequency with the ions held", "program": "The DFT code, with our own scripts for the figures over directions", "known_error": "In our tests on CdTe, ZnGeP₂, GaAs and ZnO, whose gaps in r²SCAN are under 1.5 eV, the largest entries were 1.2, 1.2, 1.35 and 3.2 times those measured with infrared light (ZnO's by Zu et al., arXiv:2304.14532), and a smaller entry was far rougher."}, "notes": ["The response has local fields but no excitons, and keeps r²SCAN's own gap, which is about 1.0 eV on its k-mesh, though a mesh can miss the band edges.", "d is half of χ⁽²⁾, in Voigt's notation with x along a and z along c. Symmetry, and Kleinman's at low frequency, gives the entries that aren't listed, and all change sign in the inverted crystal.", "A powder's d is Kurtz and Perry's root mean square over orientations, which ignores phase matching. The largest d is a size, without its sign.", "Miller's ratio is the powder's d over the cube of the mean linear susceptibility."], "caution": "Some of these results are doubtful; see the notes after them.", "values": {"powder_d_pm_per_V": 52.1, "largest_d_with_pump_and_harmonic_polarised_alike_pm_per_V": 119, "light_polarised_for_that_d": "along c", "d_pm_per_V": {"d33": 119, "d31": -35.0}, "refractive_indices_for_light_polarised": {"across c": 3.309, "along c": 3.369}, "miller_ratio_pm_per_V": 0.051}, "measured": ["Measured on GaAs (F-43m): refractive index 3.42 (single crystal).", "Measured on GaAs (zincblende, F-43m): refractive index 3.3 (300 K).", "Measured on GaAs (F-43m): refractive index 3.3 (below the gap).", "Measured on GaAs (F-43m): refractive index 3.65 (at 700 nm, 300 K)."], "structure": {"cell": {"a": 3.994, "c": 6.587}, "sites": [["Ga", "2b", "1/3", "2/3", 0], ["As", "2b", "1/3", "2/3", 0.3739]], "relaxed_in": "r²SCAN", "starting_structure": "a calculated one from the Open Quantum Materials Database"}, "ground_state": {"method": "r²SCAN", "program": "dft", "energy_above_hull_meV_per_atom": 11, "magnetic_order": "none"}, "notes_on_the_results": {"notes": ["The k-points, the basis and the real-space grids leave an error of up to about 18% of the largest entry of χ⁽²⁾. That is the program's own bound, whose part from the k-points was 2 to 25 times the true error in our tests.", "The remaining notes are on the crystal's structure and ground state.", "The crystal lies 11 meV per atom above another structure of this formula, a measured one (COD 9008845) in space group F-43m.", "At its size, the gap in r²SCAN is typically 20 to 40% too narrow, by our tests, and can be under half the real one."]}, "run_times": {"this_property": ["r²SCAN DFPT Raman tensors and χ⁽²⁾ with their ground state, 2 runs (4 atoms, 3,240-point k-mesh for the field's response in a reduced basis): 12 min (144 k-points) and 14 min (320 k-points) on 16 vCPUs (AMD EPYC)."]}}